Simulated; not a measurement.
{"material": "A free film of non-polar orthorhombic (Pbcn) HfO2 with (110) faces, 3 layers of cations thick, at its crystal's own lattice, bare", "series": ["A free film of non-polar orthorhombic (Pbcn) HfO2 with (110) faces, at its crystal's own lattice, bare. What changes is the thickness.", "A free film of a compound in the phase non-polar orthorhombic (Pbcn) with (110) faces, 3 layers of cations thick, at its crystal's own lattice, bare. What changes is the compound."], "method": "Plane-wave PAW DFT in VASP 6.6.1, with static nuclei and a 600 eV cutoff, on a neutral periodic film of Hf12O24 with 14 Å of vacuum and a dipole correction. It was cut from the crystal's r²SCAN+rVV10 structure (indexed on a cell of 4.899, 5.708 and 5.204 Å at 90.0°, 90.0° and 90.0°), with a face of 5.204 × 7.523 Å at 90.0°. Energies are on a 2×1 k-mesh that is shifted off Γ. Levels are on a 2×2 one with Γ, which can miss a band's edge, and so are HSE06's energies, as differences from r²SCAN+rVV10's. One-shot HSE06 is HSE06's energy and levels on r²SCAN+rVV10's orbitals, without self-consistency. There is no vibrational energy, substrate or electrode. The learned potential PET-MAD, with an electrostatic term of ours, relaxed 393 arrangements of a face on 2 cuts of the crystal, with the inside held, and then 15 whole films. It also relaxed 5 starts made from the forms that like films take at another thickness or strain, in a smaller cell or in a like compound. With steps from PET-MAD, r²SCAN+rVV10 relaxed 2 structures, and this is the lowest that keeps the phase. The others ended +0.53 eV from it. No larger cell was searched, and no other phase unless this film or a like one fell into it. Every atom was free, with no symmetry. The other functionals' values are single points on that structure and on its crystal's. By our own marks, a film keeps its phase if at most a twentieth of its middle layers' bonds break, as few are new, and as vectors they lie within 0.35 Å of the crystal's on average. A bond that moves by over 1.2 Å counts as broken.", "known_errors": ["r²SCAN+rVV10's bare surface energies, as means over Wulff shapes, against 17 measured on oxides, nearly all by calorimetry on powders: 28% off on average (our mark is 25%), and 7 are too large in size; the changes between them are 79% off (mark 50%), and 37 of 49 go the right way. This missed our marks. The measurements disagree too: monoclinic ZrO2 has 3.45 J/m² by its heat of solution (Radha et al., 2009), and 1.93 by that of adsorbing water (Drazin and Castro, 2015).", "r²SCAN+rVV10's shifts of the outer atoms, against 18 from diffraction on TiO2, Al2O3, MgO and ZnO: 64% off on average (our mark is 40%), and 12 are too large in size; 16 of 18 have the right sign. This missed our marks.", "The crystals' ionisation energies in HSE06, one-shot or self-consistent, against 9 from photoemission on oxides and GaN: 7% off on average (our mark is 10%), and 3 are too large in size; the changes between them are 71% off (mark 50%), and 24 of 27 go the right way. This missed our marks.", "A search with twice the effort, from another seed, found a lower form, by over 0.02 J/m², in 0 of 40 bare films that keep their phase. The largest gain was 0.00 J/m², or 0% of their mean surface energy.", "The records give the forms so found, but a film with no such start may have missed as much.", "In PBEsol, Quantum ESPRESSO's energies for each area differ from VASP's by 1.1% on average, in 82 of our bare films.", "On average over the 348 of our bare HfO2 films that had both, one-shot HSE06 differs from self-consistent HSE06 by 0.3% in the energy for each area, +0.05 eV (+0.6%) in the ionisation energy and +0.13 eV (+2.5%) in the gap.", "Another code, our DFT code, with its own PAW files, puts the polar, antipolar and tetragonal crystals' r²SCAN+rVV10 energies over the monoclinic's within 2.1 meV per cation of VASP's, and within 3.5%."], "thickness_at_the_crystal's_density_nm": 1.12, "r²SCAN+rVV10_phase": "Of the 36 bonds that its middle has as cut, it has broken 0, and it has made 0 new. As vectors they lie 0.12 Å from the crystal's. The coordination there is 5.9. So it keeps its phase.", "energies": {"about": "The film's energy over that of its crystal, for the area of its two faces, so it's their mean.", "surface_energy_J_per_m2": {"r²SCAN+rVV10": 1.805, "r²SCAN": 1.598, "PBEsol": 1.454, "LDA": 1.607, "one-shot HSE06": 1.461, "HSE06": 1.456, "spread_as_percent_of_the_main_value": 19}, "the_compound's_usual_phase": "monoclinic (P2₁/c)", "the_film's_energy_over_that_phase's_crystal_meV_per_cation": {"r²SCAN+rVV10": 855.4, "r²SCAN": 743.6, "PBEsol": 725.4, "LDA": 839.4, "one-shot HSE06": 660.5, "HSE06": 658.7}, "its_own_crystal's_part_of_that_meV_per_cation": {"r²SCAN+rVV10": 120.4, "r²SCAN": 92.7, "PBEsol": 133.1, "LDA": 184.9, "one-shot HSE06": 65.4, "HSE06": 65.5}}, "r²SCAN+rVV10_stress": {"about": "The film's stress beyond its crystal's, as the mean of its two faces. It's positive where a face would shrink, and x is along the cell's first axis.", "surface_stress_N_per_m": {"xx": -3.2, "yy": -0.62, "xy": -0.02}}, "levels_eV": {"the_top's_vacuum_over_the_bottom's": {"r²SCAN+rVV10": 0.0, "r²SCAN": 0.0, "PBEsol": 0.0, "LDA": 0.0, "HSE06": 0.0}, "about_the_edges": "Against the vacuum beside each face. The film's own edges are its last filled and first empty levels, wherever in the film they lie. The crystal's edges are those of the bulk, placed by the mean potential at the middle layers' cations, so they leave out surface states and confinement.", "the_film's_own_edges": {"r²SCAN+rVV10": {"top": {"ionisation_energy": 6.84, "electron_affinity": 1.98}, "bottom": {"ionisation_energy": 6.84, "electron_affinity": 1.98}, "gap": 4.86}, "one-shot HSE06": {"top": {"ionisation_energy": 7.58, "electron_affinity": 1.56}, "bottom": {"ionisation_energy": 7.59, "electron_affinity": 1.56}, "gap": 6.03}, "HSE06": {"top": {"ionisation_energy": 7.54, "electron_affinity": 1.66}, "bottom": {"ionisation_energy": 7.54, "electron_affinity": 1.66}, "gap": 5.88}}, "the_crystal's_edges": {"r²SCAN+rVV10": {"top": {"ionisation_energy": 7.09, "electron_affinity": 1.71}, "bottom": {"ionisation_energy": 7.1, "electron_affinity": 1.71}, "gap": 5.39}, "one-shot HSE06": {"top": {"ionisation_energy": 7.83, "electron_affinity": 1.24}, "bottom": {"ionisation_energy": 7.83, "electron_affinity": 1.24}, "gap": 6.59}, "HSE06": {"top": {"ionisation_energy": 7.79, "electron_affinity": 1.31}, "bottom": {"ionisation_energy": 7.79, "electron_affinity": 1.31}, "gap": 6.48}}}, "r²SCAN+rVV10_structure": {"about": "Coordinations are Hoppe's effective ones, with their weighted bond lengths. An anion's charge is Bader's, with its hydrogens'. A face's anions are those down to 1.2 Å under its outer layer of cations.", "space_group_within_0.05_A": "P2_1/c", "its_cut_leaves_two_like_faces": true, "the_crystal": {"coordination": 5.9, "bond_A": 2.081, "bader_charge_e": 2.67, "anions": ["8 O on 3 cations at 2.09 Å, -1.33 e"]}, "layers_of_cations_from_the_top": {"coordination": [5.3, 5.9, 5.3], "bond_A": [2.052, 2.077, 2.052], "bader_charge_e": [2.61, 2.66, 2.61]}, "spacings_between_them_A": [3.689, 3.689], "their_changes_from_the_crystal's_percent": [-0.8, -0.8], "each_face's_anions_and_any_foreign_ones_inside": {"top": ["2 O on 2 cations at 1.98 Å, -1.25 e", "4 O on 3 cations at 2.08 Å, -1.34 e"], "bottom": ["2 O on 2 cations at 1.98 Å, -1.25 e", "4 O on 3 cations at 2.08 Å, -1.34 e"]}, "cell_A": [[5.204, 0.0, 0.0], [0.0, 7.523, 0.0], [0.0, 0.0, 23.8]], "fractional_positions": {"O": "0.5513 0.5056 0.7050; 0.9480 0.0065 0.7049; 0.0713 0.6196 0.6796; 0.4273 0.1195 0.6795; 0.5806 0.8129 0.6368; 0.9184 0.3129 0.6367; 0.0790 0.9243 0.6023; 0.4195 0.4246 0.6023; 0.5783 0.0772 0.5530; 0.9201 0.5776 0.5530; 0.0770 0.2009 0.5192; 0.4208 0.7009 0.5191; 0.5772 0.3892 0.4809; 0.9210 0.8892 0.4808; 0.0780 0.5125 0.4470; 0.4198 0.0128 0.4470; 0.5785 0.6655 0.3977; 0.9191 0.1658 0.3977; 0.0796 0.7772 0.3633; 0.4174 0.2772 0.3632; 0.5707 0.9706 0.3205; 0.9266 0.4705 0.3204; 0.0499 0.0836 0.2951; 0.4467 0.5845 0.2950", "Hf": "0.2666 0.3661 0.6761; 0.2321 0.8661 0.6761; 0.7449 0.5684 0.6339; 0.7536 0.0686 0.6339; 0.2559 0.9438 0.5245; 0.2423 0.4437 0.5245; 0.7557 0.6464 0.4755; 0.7421 0.1463 0.4755; 0.2443 0.0215 0.3661; 0.2531 0.5217 0.3661; 0.7659 0.2240 0.3239; 0.7314 0.7240 0.3239"}}, "run_times": ["a crystal's r²SCAN+rVV10 relaxation in VASP, with steps from PET-MAD, 2 runs (12 atoms): 415 to 473 s each on 16 vCPUs (AMD EPYC).", "a search of the faces with the learned potential PET-MAD, 3 runs (36 atoms): 108 to 184 s each on 16 vCPUs (AMD EPYC).", "a film's r²SCAN+rVV10 relaxation in VASP, with steps from PET-MAD, 2 runs (36 atoms): 187 to 481 s each on 16 vCPUs (AMD EPYC, Intel Xeon).", "relaxations with the learned potential PET-MAD, 2 runs (36 atoms): 29 to 41 s each on 8 vCPUs (AMD EPYC, Intel Xeon).", "a film's single points in VASP, in r²SCAN+rVV10, r²SCAN, PBEsol and the LDA, with Bader's charges by critic2 (36 atoms): 397 s on 16 vCPUs (AMD EPYC).", "a film's one-shot HSE06 single point in VASP, after one in r²SCAN+rVV10 (36 atoms): 337 s on 16 vCPUs (AMD EPYC).", "a film's HSE06 single point in VASP, after one in r²SCAN+rVV10 (36 atoms): 2,933 s on 32 vCPUs (AMD EPYC).", "a crystal's single points in VASP, in r²SCAN+rVV10, r²SCAN, PBEsol and the LDA, with Bader's charges by critic2 (12 atoms): 213 s on 8 vCPUs (AMD EPYC).", "a crystal's one-shot HSE06 single point in VASP, after one in r²SCAN+rVV10, 3 runs (12 atoms): 135 to 192 s each on 8 vCPUs (AMD EPYC).", "a crystal's HSE06 single point in VASP, after one in r²SCAN+rVV10, 3 runs (12 atoms): 583 to 1,011 s each on 32 vCPUs (AMD EPYC).", "a crystal's single points in VASP, in r²SCAN+rVV10, r²SCAN, PBEsol and the LDA, with Bader's charges by critic2, 2 runs (12 atoms): 176 to 228 s each on 16 vCPUs (AMD EPYC)."]}